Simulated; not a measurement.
{"formula": "FeSe2", "space_group": "Pnnm", "property": "relaxed structure and ground state", "method": {"name": "r²SCAN+rVV10", "program": "dft", "in_general": "The crystal is relaxed with density functional theory in a plane-wave PAW code, using r²SCAN+rVV10, with spin. That is r²SCAN, a meta-GGA functional, with the nonlocal rVV10 term for dispersion forces. DFT starts from a learned potential's guess (PET-MAD or PET-OMat) where that lies near the starting structure, and from the starting structure too where the guess goes far. A few collinear magnetic orders are tried wherever a moment survives, and the relaxation keeps the starting symmetry unless such an order lowers it. All this is at 0 K, for perfectly ordered crystals, without zero-point energy, spin–orbit coupling or a Hubbard U."}, "values": {"volume_Å3_per_atom": 16.27, "density_g_per_cm3": 7.27, "formation_energy_eV_per_atom": -0.341, "cohesive_energy_eV_per_atom": 3.78, "band_gap_eV": 0.79, "least_direct_gap_eV": 1.31, "magnetic_order": "none"}, "structure": {"cell": {"a": 4.765, "b": 5.739, "c": 3.569}, "sites": [["Fe", "2a", 0, 0, 0], ["Se", "4g", 0.2134, 0.3694, 0]], "relaxed_in": "r²SCAN+rVV10", "starting_structure": "a measured one from the Crystallography Open Database", "before_relaxation": {"space_group": "Pnnm", "cell": {"a": 4.788, "b": 5.778, "c": 3.582}, "sites": [["Fe", "2a", 0, 0, 0], ["Se", "4g", 0.2148, 0.3692, 0]]}}, "measured": ["Measured at 198 K: a = 4.788 Å, b = 5.778 Å and c = 3.582 Å (Lavina et al., Crystals, 2018; COD 9017436). The relaxed volume is 1.5% smaller. In the measured cell, the relaxed fractional coordinates put every atom within 0.01 Å of its measured place."], "notes_on_the_results": {"notes": ["Relaxed FeSe₂: space group Pnnm, 6 atoms in the primitive cell, 16.27 Å³ per atom, 7.27 g/cm³", "Neighbours: Fe has 6 Se (2 at 2.35 and 4 at 2.37 Å) [FeSe₆ octahedron, angles 82 to 98°]. Se has 3 Fe (1 at 2.35 and 2 at 2.37 Å) and 1 Se at 2.53 Å. The shortest Fe–Fe distance is 3.57 Å.", "Formation energy: −0.341 eV per atom, from ferromagnetic bcc Fe (space group Im-3m) and trigonal Se (space group P3_121).", "Magnetism: no moments.", "This is the lowest state found from seven collinear starts. With each relaxed and with the full k-points, the best magnetic state is antiferromagnetic, with moments of up to 3.2 μB, and lies 124 meV per Fe higher.", "Band gap (r²SCAN+rVV10): 0.79 eV, indirect, from a point near k = (0.37, 0, 0) to the zone-boundary point k = (0, 0.5, 0.5). The least direct gap is 1.31 eV, at a point near k = (0, 0.36, 0). Here k is in the reciprocal axes of the conventional cell."]}, "run_times": {"this_calculation": ["r²SCAN+rVV10 single point, 10 runs (6 atoms): from 3 s (120 k-points, light settings) to 10 s (378 k-points, spin-polarised, light settings) on 4 vCPUs (AMD EPYC), summing to 71 s.", "r²SCAN+rVV10 single point, 4 runs (spin-polarised): from 6 s (12 atoms, 144 k-points, light settings) to 10 s (6 atoms, 756 k-points) on 16 vCPUs (AMD EPYC), summing to 28 s.", "r²SCAN+rVV10 relaxation (6 atoms, 200 k-points, 6 steps): 7 s on 4 vCPUs (AMD EPYC).", "r²SCAN+rVV10 relaxation (6 atoms, 350 k-points, spin-polarised, 6 steps): 17 s on 16 vCPUs (AMD EPYC).", "r²SCAN+rVV10 single point with band energies, 2 runs (6 atoms, 240 k-points): 6 s (bands at 76 k-points) and 8 s (bands at 222 k-points) on 4 vCPUs (AMD EPYC).", "Together these used 18 vCPU-minutes."]}}